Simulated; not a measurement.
{"formula": "TlNdAg2S3", "space_group": "Pnma", "property": "band gap", "method": {"name": "HSE06, without phonons or spin–orbit coupling, but for the values that name the coupling", "program": "our DFT code", "known_error": "In our tests on 80 compounds of Cu or Ag, HSE06 missed the measured gap by 0.35 eV on average, and was usually too narrow."}, "notes": ["Real 4f levels can lie within the gap, and absorb light below it.", "The remaining notes are on the crystal's structure and ground state.", "Nd is calculated as trivalent, with its 4f electrons held in the core, so their moment and levels are left out. Its PAW file is pslibrary's, regenerated with an added f projector that was set by agreement with VASP.", "The ground state's values with spin–orbit coupling are our DFT code's without it, plus the changes that VASP finds in r²SCAN, since our DFT code can't add it with our PAW files that hold 4f electrons in the core."], "values": {"band_gap_eV": 2.35, "gap_type": "direct", "valence_top_at": "Γ", "conduction_bottom_at": "Γ", "least_direct_gap_eV": 2.35, "band_gap_with_spin_orbit_eV": 2.28, "least_direct_gap_with_spin_orbit_eV": 2.28}, "structure": {"cell": {"a": 13.887, "b": 4.188, "c": 11.47}, "sites": [["Tl", "4c", 0.2305, 0.25, 0.0443], ["Ag", "4c", 0.1733, 0.25, 0.7743], ["Ag", "4c", 0.4629, 0.25, 0.5885], ["Nd", "4c", 0.0208, 0.25, 0.3365], ["S", "4c", 0.0985, 0.25, 0.5683], ["S", "4c", 0.3551, 0.25, 0.7671], ["S", "4c", 0.4109, 0.25, 0.3733]], "relaxed_in": "r²SCAN", "starting_structure": "a measured one from the Crystallography Open Database"}, "ground_state": {"method": "r²SCAN", "program": "our DFT code", "energy_above_hull_meV_per_atom": 0, "band_gap_eV": 1.78, "band_gap_with_spin_orbit_eV": 1.71, "magnetic_order_without_4f_moments": "none"}, "notes_on_the_results": {"notes": ["The gap with spin–orbit coupling is HSE06's, less the 0.07 eV that the coupling takes from the gap in VASP's r²SCAN on this structure. That is only an estimate. The least direct gap with it is estimated in the same way. The coupling can't be added in our DFT code, since our PAW files with 4f electrons in the core are only scalar-relativistic."]}, "run_times": {"this_property": ["Our DFT code, HSE06 single point with band energies (28 atoms, 12 k-points, bands at 3 k-points): 4.5 min on 32 vCPUs (AMD EPYC)."]}}